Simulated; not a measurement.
{"formula": "Ag3RuI2F6", "space_group": "C2/m", "property": "effective masses", "method": {"name": "r²SCAN without spin–orbit coupling or phonons, as the bare bands' conductivity masses, averaged over each edge's carriers at 300 K", "program": "The DFT code and BoltzTraP2 26.3.1"}, "notes": ["A carrier's mass is the harmonic mean over directions.", "The distance to the next band is the least at one k-point, among the states within 0.1 eV of the edge.", "Spin–orbit coupling on its heavy atoms can change the masses markedly.", "The moments are held in their order, which a real crystal may have lost at 300 K. Another order, even of nearly the same energy, can halve or double a heavy mass.", "Values are capped at 50 mₑ. A heavier mass is only rough, and the interpolation's noise can make it far too light.", "The remaining notes are on the crystal's structure and ground state.", "The magnetic orders were compared without spin–orbit coupling, which is strong on Ru, and can change which is lowest.", "r²SCAN can choose the wrong magnetic order, or give one to a crystal that really has none."], "caution": "Some of these results are doubtful; see the notes after them.", "values": {"electron_mass_mₑ": 28, "electron_masses_by_direction_mₑ": {"along b": 19, "at 7° from [101]": 23, "at 25° from c": "over 50"}, "electron_density_of_states_mass_mₑ": 20, "effective_density_of_conduction_states_at_300_K_per_cm3": 2.3e+21, "distance_to_the_next_conduction_band_of_its_spin_eV": 0.0, "hole_mass_mₑ": 1.0, "hole_masses_by_direction_mₑ": {"along b": 0.81, "at 11° from the normal to the ab plane": 0.98, "at 11° from a": 1.4}, "hole_density_of_states_mass_mₑ": 0.99, "effective_density_of_valence_states_at_300_K_per_cm3": 2.5e+19, "distance_to_the_next_valence_band_of_its_spin_eV": 0.08}, "structure": {"cell": {"a": 13.826, "b": 7.196, "c": 4.909, "beta": 91.54}, "sites": [["Ag", "2a", 0, 0, 0], ["Ag", "4f", 0.25, 0.25, 0.5], ["Ru", "2d", 0, 0.5, 0.5], ["I", "4i", 0.1915, 0, 0.1189], ["F", "4i", 0.3868, 0, 0.7034], ["F", "8j", 0.0564, 0.3133, 0.7198]], "relaxed_in": "r²SCAN", "starting_structure": "a calculated one from the Alexandria database"}, "ground_state": {"method": "r²SCAN", "program": "dft", "energy_above_hull_meV_per_atom": 0, "magnetic_order": "antiferromagnetic"}, "notes_on_the_results": {"notes": ["Electrons: 19.4 mₑ along b, 23.1 at 7° from [101] and 78 at 25° from c, with a harmonic mean of 27.8. Their density-of-states mass, with all bands and valleys, is 20.1 mₑ. At the edge's own wavevector, the next band of its spin lies 0.04 eV higher. Among the states within 0.1 eV of the edge, that vertical distance falls to zero.", "The gap of these bands, 0.33 eV, is well under HSE06's, 0.87, so their edges may be other states than the real ones, or have other shapes.", "The magnetic cell is twice as large as the crystal's primitive cell. That folds the bands, so the next band can be the same one, brought from another wavevector.", "The remaining notes are on the crystal's structure and ground state.", "The ground state's band edges weren't searched for again with spin–orbit coupling, so its gap with that may be too wide.", "Without a U, the gap in r²SCAN of a compound with moments on an open d shell can be several times too narrow."], "on_the_method": {"known_error": "We have no test on magnets or on bands as narrow as its electrons', whose masses depend strongly on the functional, and whose real carriers often hop as small polarons."}}, "run_times": {"this_property": ["r²SCAN single point with band energies, 5 runs (24 atoms, 96 k-points, spin-polarised): from 48 s (bands at 36 k-points) to 4.1 min (bands at 320 k-points) on 16 vCPUs, summing to 10 min.", "BoltzTraP2, band interpolation and Boltzmann transport (24 atoms, 12 bands, 462 irreducible k-points): 3 s on 4 vCPUs (AMD EPYC).", "Together these used 2.7 vCPU-hours."]}}